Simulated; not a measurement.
{"step": "RuF5* → RuF4* + F*", "covered_by": "NH*, 8 in the cell, or 7.9 a nm²", "face": "Ru(0001)", "about": "Part of a network of reactions for the thermal atomic layer deposition of Ru on itself. The slab was cut from the crystal at rev-vdW-DF2's lattice (a = 2.711, c = 4.276 Å), and is 6.4 Å thick, with its lowest 50% of atoms held. In rev-vdW-DF2's tests of this slab with Cl, CO and an adatom, a finer k-mesh than the energies' moved an energy of adsorption by up to 0.01 eV (0.5%), a wider cell (where the site was the same) by 0.01 eV (0.6%), and more held layers by 0.07 eV (3.3%), where the percentages are of those energies' mean size.", "method": "Plane-wave PAW DFT in our DFT code. rev-vdW-DF2 made the structures and vibrations, from starts that learned potentials proposed, and r²SCAN+rVV10, optB88-vdW and RPBE are single points on those structures. optB88-vdW is close kin to rev-vdW-DF2, so their agreement shows little. RPBE has no dispersion, so it binds large fragments too weakly, to the slab and to each other. A star marks what is adsorbed. Energies are electronic, with no zero-point energy unless they say so. PET-MAD ran with D3 dispersion. The slab is Ru64, with its lowest 32 atoms held, in a cell of 1.02 nm² by 22.5 Å, with a dipole correction. Its k-mesh is 2×2 shifted for structures and 3×3 shifted for energies, which are extrapolated from a Gaussian smearing of 0.2 eV. Each energy had a search for lower electronic states. rev-vdW-DF2's also tested for a magnet, and the other methods have spin only where it found one. In a bond or a structure the slab's atoms are marked (s) and the layer's (l), and z is from the slab's highest atom under the layer alone. Atoms count as bonded within 1.22 times the sum of their covalent radii plus 0.1 Å, and hollows of different stacking aren't told apart. Wavenumbers are with the slab held still, so by the reduced mass the stretch of a bond to one of its atoms is too low, by up to about half where that atom is much the lighter. The layer is held still too, so the stretch of a heavy atom's bond to one of its light atoms can be several times too low. The layer's copies are spectators, and whatever the equation names is added to them. Every structure has that same count, which stay whole on the slab but are arranged anew, and its energy is taken against the layer alone, as its own search arranged it, which needn't be the lowest way. What is added can squeeze the spectators into the rest of a small cell, which can cost more than on a wide face at this coverage. Only a metal atom that is added, bare or in a complex, may bond to spectators, and not if one of its ligands is their like. Any other bond to one counts as another species, and so as another step. Whether such a layer would form, or last at a process's temperature, isn't tested here. Each reactant and product is at its lowest found, in a cell of its own with the whole layer. But RuF5* was sought by landing the free molecule, so a lower form may lie behind a barrier. A path may pass through such a form, and the values still count from the given one.", "the_layer_alone_in_rev-vdW-DF2": {"copies_by_their_bonds": {"N to 3 Ru": 8}}, "search": "The learned potential PET-MAD began 18 scans and 40 guesses with the bonds half made, tried tops in 80 further arrangements of the spectators, and refined the lowest. DFT tried 2 of its lowest paths, and a lower one may exist. Moves between sites, of the spectators too, are taken to be faster than the step.", "known_errors": ["Against 15 barriers of small molecules on Ru, Rh, Ir and NiAl, derived from measurements (three are those of functionals that match molecular beams, one of them RPBE), the mean absolute error was 0.41 eV (46% of the mean size) in rev-vdW-DF2, 0.50 (55%) in r²SCAN+rVV10, 0.35 (39%) in optB88-vdW and 0.16 (18%) in RPBE. On average rev-vdW-DF2 put the 7 from the gas 0.56 eV (77%) too low, the 5 splittings on the surface 0.29 eV (31%) too low and the 3 recombinations 0.28 eV (22%) too high. In rev-vdW-DF2, 29 differences between them of over 0.2 eV (0.87 on average) were 58% off, and 86% had the right sign. So rev-vdW-DF2 missed our pass mark (0.2 eV and 25%, with differences under 50% off and 85% right in sign). RPBE met it. Trends between faces are barely tested. No measured case had a halogen, a precursor or a large ligand, or was on Mo or a silicide.", "In all 26 whole reactions that were checked against tabulated enthalpies (of metal halides, carbonyls and RuO₄), all four methods put the way from the gaseous precursor to the film too far uphill, by a mean 1.6 to 1.9 eV a molecule (47% to 57% of the mean size). Their spread doesn't show this error, and how it's shared among the steps is unknown.", "That check is of clean faces. Among spectators only two values were checked, water's binding among O on Ru and CO's barrier to burning among O on Rh (with 0.44 of a layer, against the measured 0.5), and the mean absolute error was 0.18 eV (20% of the mean size) in rev-vdW-DF2, 0.33 (37%) in r²SCAN+rVV10, 0.18 (21%) in optB88-vdW and 0.27 (30%) in RPBE. These are too few for a pass.", "A lower arrangement may exist. A fragment that is no step's reactant has seldom had such a start.", "Of 161 random states and tops on covered faces, a search twice as long from another seed found one lower by over 0.1 eV for 29 (18%), by 1.12 eV at most, and only a higher one for 25. It found one for 1 of the 2 that had none.", "In 14 random cases with no spin in the narrower cells, VASP's r²SCAN+rVV10 gave the saddles' heights over their two ends within 0.008 eV of this program's on average (1.0% of their mean size), and 0.04 eV at worst."], "outcome": "The top is a saddle that was converged on DFT's forces, with a negative curvature along its mode. DFT relaxations from its two sides gave the structures before and after it. Those could stop at 0.05 eV/Å, so either may be a shelf and no true minimum.", "top_above_the_reactants_eV": {"covered": {"rev-vdW-DF2": 0.62, "r²SCAN+rVV10": 0.66, "optB88-vdW": 0.56, "RPBE": 0.54, "range": "0.12 eV, 20% of their mean size (0.10 eV without RPBE)"}, "clean": {"rev-vdW-DF2": 0.29, "r²SCAN+rVV10": 0.39, "optB88-vdW": 0.28, "RPBE": 0.26}}, "top_above_the_free_molecule_eV": {"covered": {"rev-vdW-DF2": -3.58, "r²SCAN+rVV10": -4.16, "optB88-vdW": -3.74, "RPBE": -1.53, "range": "2.63 eV, 81% of their mean size (0.58 eV without RPBE)", "signs": "agree"}, "clean": {"rev-vdW-DF2": -4.14, "r²SCAN+rVV10": -4.52, "optB88-vdW": -4.23, "RPBE": -2.56}}, "rise_of_the_top_from_the_clean_face_eV": {"rev-vdW-DF2": 0.57, "r²SCAN+rVV10": 0.36, "optB88-vdW": 0.5, "RPBE": 1.03, "range": "0.67 eV, 109% of their mean size (0.21 eV without RPBE)", "signs": "agree"}, "entrance": "PET-MAD pressed the molecule through the layer onto the slab and lifted it off in several ways, and DFT relaxed only the highest point of the lowest one or two, with the height of its centre held and springs that keep its bonds from stretching far, which can raise it. A point whose layer then moved by over 0.8 Å is passed over, so the easiest way in may be lower. It lay 3.9 Å from the slab, and at -1.91 eV against the free molecule in rev-vdW-DF2. So no clear barrier over the gas was seen, but the potential may hide one further in.", "rates": {"about": "By transition-state theory, at kT/h over the highest in free energy of the top and the two sides, with no tunnelling, diffusion or count of equivalent paths. Where two fragments meet, a constant is per site, and is to be multiplied by both coverages. The adsorbate's atoms vibrate harmonically on a rigid slab, with imaginary modes and those under 50 cm⁻¹ raised to that, which understates the entropy of what is loosely bound. They leave out the layer's own vibrations and the entropy of its arrangements. The products apart have no energy here, so no rise to them is counted.", "°C": [200, 300, 400], "forward": {"rev-vdW-DF2_zero_point_change_to_the_top_eV": -0.04, "rev-vdW-DF2_prefactor_over_the_top_at_300_°C_per_s": "3.4e+13", "log10_rate_constant_per_s": {"rev-vdW-DF2": [7.3, 8.4, 9.2], "r²SCAN+rVV10": [6.9, 8.1, 9.0], "optB88-vdW": [7.9, 9.0, 9.7], "RPBE": [8.1, 9.1, 9.8], "range": [1.2, 1.0, 0.8], "range_without_RPBE": [1.0, 0.9, 0.7]}}, "from_the_gas": {"about": "Of an ideal gas that is trapped at every collision, and then either leaves or takes this step, on 15 sites a nm². It assumes a free way to where the path begins, which may be a ready hole in the layer, so the real chance may be orders of magnitude lower.", "collisions_per_site_and_s_at_10_Pa": [5800.0, 5200.0, 4800.0], "log10_chance_per_collision_if_the_way_in_is_free": {"rev-vdW-DF2": [0.0, 0.0, 0.0], "r²SCAN+rVV10": [0.0, 0.0, 0.0], "optB88-vdW": [0.0, 0.0, 0.0], "RPBE": [0.0, 0.0, 0.0], "range": [0.0, 0.0, 0.0], "range_without_RPBE": [0.0, 0.0, 0.0]}}}, "in_rev-vdW-DF2": {"apart": {"RuF5*": "Ru to 3 Ru; F to 1 Ru (×4)"}, "along_the_path": {"before": {"eV_against_the_top_on_the_structures_mesh": -0.54, "parting_Ru1–F4_Å": 2.07, "bonded": "Ru to 3 Ru; F to 1 Ru (×4)"}, "top": {"eV_against_the_top_on_the_structures_mesh": 0.0, "parting_Ru1–F4_Å": 2.7, "bonded": "Ru to 3 Ru; F to 1 Ru (×3); F to 2 Ru"}, "after": {"eV_against_the_top_on_the_structures_mesh": -0.16, "parting_Ru1–F4_Å": 3.37, "bonded": "Ru to 3 Ru; F to 1 Ru (×3); F to 2 Ru"}}, "at_the_top": {"bonds_to_the_slab_Å": {"Ru1–Ru(s)": [2.4, 2.89, 3.09], "F2–Ru(s)": [2.27], "F3–Ru(s)": [2.19], "F4–Ru(s)": [2.14, 2.31], "F5–Ru(s)": [2.17]}, "own_bonds_Å": {"Ru1–F2": 2.04, "Ru1–F3": 1.98, "Ru1–F5": 2.05, "Ru1–F6": 1.91}, "bader_charge_e": -1.79, "bader_charges_e": {"Ru1": 1.33, "F2": -0.64, "F3": -0.61, "F4": -0.65, "F5": -0.64, "F6": -0.58}, "work_function_eV": {"the_layer_alone": 3.14, "with_it": 4.58}, "wavenumbers_cm-1": "114i 53 68 103 136 151 163 175 183 221 242 242 281 350 406 417 453 566", "to_the_nearest_spectators_Å": ["F2–N(l) 2.62", "F4–N(l) 2.78", "F4–N(l) 2.87"], "structure_Å": "Ru1 0.00 0.00 2.08; F2 1.85 -0.87 2.12; F3 -0.71 -1.85 2.08; F4 0.43 2.64 1.74; F5 -1.91 0.75 2.02; F6 0.36 0.82 3.76; Ru(s) -0.79 -1.73 -0.10; Ru(s) -2.09 0.57 -0.13; Ru(s) 0.58 0.58 -0.18; Ru(s) 1.97 -1.65 -0.01; Ru(s) -0.67 2.90 -0.08; Ru(s) 1.91 2.87 -0.01; N(l) 1.85 -3.28 1.09; N(l) -2.10 3.58 1.09; N(l) 3.20 2.02 1.27"}}, "run_times": ["a search for a fragment's layers with the learned potential PET-MAD (104 atoms): 1,012 s on 16 vCPUs (AMD EPYC).", "anneals by molecular dynamics, and relaxations with a learned potential, and not DFT (80 atoms): 94 s on one shared H100.", "relaxations with a learned potential, and not DFT (80 atoms): 1 s on one shared H100.", "rev-vdW-DF2 relaxation of a slab in our DFT code, 5 runs (80 atoms): 38 to 83 s each on 16 vCPUs (AMD EPYC, Intel Xeon).", "rev-vdW-DF2 single point on a slab in our DFT code, with a search for lower electronic states, 3 runs (80 to 86 atoms): 19 to 885 s each on 16 vCPUs (AMD EPYC, Intel Xeon).", "a search for a fragment's poses with the learned potential PET-MAD (70 atoms): 633 s on 16 vCPUs (AMD EPYC).", "a search for a step's saddles with the learned potential PET-MAD, 2 runs (70 to 86 atoms): 554 to 1,154 s each on 16 vCPUs (AMD EPYC, Intel Xeon).", "a search for a fragment's poses among spectators with the learned potential PET-MAD (86 atoms): 1,221 s on 16 vCPUs (Intel Xeon).", "rev-vdW-DF2 search for a saddle and its ends in our DFT code, with the learned potential PET-MAD choosing the steps (86 atoms): 883 s on 16 vCPUs (Intel Xeon).", "r²SCAN+rVV10 single point on a slab in our DFT code, with a search for lower electronic states, 2 runs (80 to 86 atoms): 102 to 242 s each on 16 vCPUs (AMD EPYC).", "optB88-vdW single point on a slab in our DFT code, with a search for lower electronic states, 2 runs (80 to 86 atoms): 37 to 49 s each on 16 vCPUs (AMD EPYC).", "RPBE single point on a slab in our DFT code, with a search for lower electronic states, 2 runs (80 to 86 atoms): 26 to 169 s each on 16 vCPUs (AMD EPYC, Intel Xeon).", "rev-vdW-DF2 force constants of an adsorbate by finite differences in our DFT code (86 atoms): 455 s on 16 vCPUs (AMD EPYC)."]}